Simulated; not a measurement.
{"formula": "Pd2HfGa", "space_group": "P6_3/mmc", "property": "optical response and colour of a metal", "method": {"name": "r²SCAN", "program": "dft", "known_error": "In our tests on 21 metals, its reflectance near 633 nm missed the measured one by 4 percentage points in the median, but by 19 to 28 in copper, TiN and AuAl₂, and in an earlier test by 38 in VN."}, "notes": ["The spectrum is that of independent particles, without local fields or spin–orbit coupling. The free electrons' damping isn't calculated, but taken as 0.1 eV. The transitions between bands are smeared by 0.1 eV, and their lifetimes, which would smooth peaks and dips, are left out.", "A reflectance is a flat surface's at normal incidence, and the colour is that of its mirror reflection in daylight. They and ε are means over polarisations. The film is free-standing and has that mean ε, and the sunlight is AM1.5G. The sphere is far smaller than the wavelength, and a value for a range is a mean over photon energy. The dip is the lowest clear local minimum from 390 to 750 nm, and its place is only rough.", "The lowest plasmon is taken as the first energy at which ε₁ rises through zero with an ε₂ under 2, or under 5 if that zero is sharp. The strongest peak of energy loss can lie far higher. Over 8 eV ε₁ often grazes zero, so the plasmon can be many eV wide, and another zero could have counted. Its energy hasn't been tested against measurement."], "caution": "The crystal's structure or ground state is in some doubt; see the notes after the results.", "structure": {"cell": {"a": 4.273, "c": 8.505}, "sites": [["Pd", "4f", "1/3", "2/3", 0.5871], ["Hf", "2c", "1/3", "2/3", 0.25], ["Ga", "2a", 0, 0, 0]], "relaxed_in": "r²SCAN", "starting_structure": "a calculated one from the Alexandria database"}, "values": {"unscreened_plasma_energy_of_free_electrons_eV": 4.72, "least_unscreened_plasma_energy_over_polarisations_eV": 3.38, "polarisation_of_plasmon_and_onset": "across c", "lowest_plasmon_eV": 14.12, "interband_onset_eV": null, "reflectance_percent": {"450 nm": 45, "550 nm": 35, "633 nm": 28, "650 nm": 32}, "permittivity_at_633_nm": {"ε1": 3.3, "ε2": 6.2}, "dip_in_reflectance": {"wavelength_nm": 610, "reflectance_percent": 27}, "interband_ε2": {"0.5 eV": 24, "0.75 eV": 25, "1 eV": 27, "1.25 eV": 16, "1.5 eV": 11, "2 eV": 5.7, "3 eV": 21, "5 eV": 9.7}, "colour_CIELAB": {"L*": 65, "a*": -2, "b*": -13, "C*": 13}, "sunlight_absorbed_by_an_opaque_piece_percent": 48, "daylight_through_a_10_nm_film_percent": 45, "width_of_hyperbolic_range_eV": 0.0, "absorption_of_a_small_sphere_in_water_um2_per_um3": {"400 to 700 nm": 12, "700 to 1350 nm": 8.6}, "mean_interband_ε2_from_800_to_2500_nm": 21}, "ground_state": {"method": "r²SCAN", "program": "dft", "energy_above_hull_meV_per_atom": 15, "magnetic_order": "none"}, "notes_on_the_results": {"notes": ["The free electrons' plasma energy is 4.72 eV (5.3 across c and 3.4 along c). The plasmon is given for light polarised across c, where the crystal conducts best. That polarisation's ε₁ first rises through zero at 1.89 eV, but with an ε₂ of 5.6 that is too damped to count as a plasmon. The lowest zero that is sharp, or has little loss, is the plasmon at 14.12 eV.", "Up to 8 eV, the mean ε₂ of the transitions between bands has a local peak of 21 at 3.0 eV. For light polarised across c, the ε₂ of the transitions between bands is already over 1 at 0.3 eV, the lowest energy that is looked at, so no onset is given. A clear window, in which it stays under 1 just above the plasmon, is looked for only where the plasmon lies under 5 eV.", "At 633 nm, depending on the polarisation, it reflects 26% across c and 32% along c, a contrast of 6 points.", "Between 0.5 and 5 eV, a small sphere of it in water absorbs with its most prominent peak at 1.81 eV, where its cross-section for each volume is 23 μm² per μm³ and ε is −1.9 + 6.3i for the polarisation that absorbs most. By 5 eV that cross-section has risen further, to 51. The sphere's plasmon needs ε₁ near −3.5 and a small ε₂.", "From 0.64 eV to 1.88 eV, ε₁ is negative for one polarisation and positive for another, and that is the widest of several such stretches. But to count as hyperbolic it has to be larger in size than ε₂ in both, and no such range is 0.05 eV wide. Within that stretch it comes nearest at 1.16 eV, where ε is −24 + 19i across c and 9.6 + 18i along c.", "The remaining notes are on the crystal's structure and ground state.", "Learned potentials relaxed some other structures of this formula and put them higher, and DFT didn't calculate them, so one may still be lower."]}, "run_times": {"this_property": ["r²SCAN single point with independent-particle optics (8 atoms, 500 k-points, 147 bands, k·p interpolation between the k-points): 84 s on 4 vCPUs (AMD EPYC)."]}}